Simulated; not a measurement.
{"formula": "RbK2GaI4", "space_group": "P2/m", "property": "refractive index and optical absorption", "method": {"name": "r²SCAN+rVV10 by independent particles, moved to HSE06's gap, without excitons, local fields, phonons or spin–orbit coupling", "program": "dft", "known_error": "In our tests on 54 crystals with direct gaps over 1.2 eV, it missed the refractive index measured below the gap by 3% on average, while Abbe numbers were about a quarter too high, and absorption near the edge was often only half the measured."}, "notes": ["If p, d or f levels of I form a band edge, spin–orbit coupling mixes them, which can shrink the spread between polarisations.", "The onsets share the error of HSE06's gap. In our tests on 31 oxides and halides of Zn, Cd, Ga, In, Ge, Sn or Sb, HSE06's gap was nearly always narrower than the measured one, by 0.55 eV on average.", "Coordinates of k are in the reciprocal axes of the conventional cell.", "The remaining notes are on the crystal's structure and ground state.", "The gap of a halide in r²SCAN+rVV10 is typically 25 to 35% too narrow, by our tests."], "caution": "Some of these results are doubtful; see the notes after them.", "values": {"refractive_index_at_long_wavelengths": 1.9, "electronic_permittivity": 3.6, "refractive_index_at_589_nm": 1.97, "refractive_index_at_589_nm_by_polarisation": {"at 30° from c": 1.96, "at 10° from a": 1.98, "along b": 1.98}, "birefringence_at_long_wavelengths": 0.013, "birefringence_at_589_nm": 0.018, "abbe_number": 17, "onset_of_direct_absorption_at_1_per_μm_eV": 4.01, "onset_above_band_gap_eV": 0.1, "onset_of_direct_absorption_at_10_per_μm_eV": 4.37, "direct_absorption_at_589_nm_per_μm": 0, "efficiency_of_an_ideal_solar_cell_0.5_μm_thick_by_direct_absorption_percent": 0.0}, "structure": {"cell": {"a": 8.542, "b": 4.927, "c": 8.556, "beta": 109.36}, "sites": [["Rb", "1a", 0, 0, 0], ["K", "1e", 0.5, 0.5, 0], ["K", "1g", 0.5, 0, 0.5], ["Ga", "1f", 0, 0.5, 0.5], ["I", "2m", 0.2423, 0, 0.7342], ["I", "2n", 0.2517, 0.5, 0.265]], "relaxed_in": "r²SCAN+rVV10", "starting_structure": "a calculated one from the Alexandria database"}, "ground_state": {"method": "r²SCAN+rVV10", "program": "dft", "energy_above_hull_meV_per_atom": 72, "magnetic_order": "none"}, "notes_on_the_results": {"notes": ["Every transition is moved up by 0.46 eV, which makes the least direct gap 3.98 eV, as in HSE06. The band gap in HSE06 is 3.92 eV, and without phonons nothing is absorbed between the two.", "The transition across r²SCAN+rVV10's least direct gap, at the zone-boundary point k = (0.5, 0, 0), is allowed: its Kane energy 2|p|²/m is 1.26 eV, as a mean over polarisations.", "Some polarisation reaches 1 per μm at 3.99 eV, and at 4.29 eV all of them do, a spread of 0.31 eV. The first polarisation lies at 33° from a and the last along b, 90° apart.", "Up to 11 eV, the mean ε₂, smoothed by 0.1 eV, has peaks of 6.0 at 5.0 eV, 5.9 at 5.7 eV, 3.9 at 7.7 eV and 4.4 at 8.9 eV.", "Spin–orbit coupling, which is left out, narrows the least direct gap by 0.12 eV, and may move the onsets by as much."]}, "run_times": {"this_property": ["HSE06 single point with band energies (8 atoms, 16 k-points, bands at 3 k-points): 12 s on 16 vCPUs (Intel Xeon).", "r²SCAN+rVV10 single point with independent-particle optics (8 atoms, 54 k-points, 111 bands, k·p interpolation between the k-points): 82 s on 4 vCPUs (Intel Xeon).", "r²SCAN+rVV10 single point with independent-particle optics (8 atoms, 54 k-points, 1 k-point for the optics, 26 empty bands): 23 s on 4 vCPUs (AMD EPYC).", "Together these used 10 vCPU-minutes."]}}